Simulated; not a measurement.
{"formula": "Ti2W", "space_group": "I4/mmm", "property": "Bader charges", "method": {"name": "r²SCAN, with Bader's analysis of the density", "program": "our DFT code", "known_error": "In our tests on over 100 crystals, our DFT code's and VASP's mean charges of an element differed by 0.01 e in the median, and by about 0.3 e at most, in perchlorates, where our DFT code's match a calculation with all the electrons."}, "notes": ["A Bader charge is not an oxidation state: in a salt it's usually smaller, and in an alloy it also counts how the atoms share the space.", "Our own script averages the atoms' charges, and gives any maximum of the density on a bond between two like atoms of a non-metal or metalloid to those atoms.", "Electrons between the atoms, as in an electride, count as an atom's unless the density has a maximum there.", "The values leave out spin–orbit coupling."], "caution": "The crystal's structure or ground state is in some doubt; see the notes after the results.", "values": {"mean_charges_e": {"Ti": 0.93, "W": -1.87}, "mean_basin_volumes_Å3": {"Ti": 12.2, "W": 25.5}}, "structure": {"cell": {"a": 3.219, "c": 9.639}, "sites": [["Ti", "4e", 0, 0, 0.3472], ["W", "2a", 0, 0, 0]], "relaxed_in": "r²SCAN", "starting_structure": "a calculated one from the Open Quantum Materials Database"}, "ground_state": {"method": "r²SCAN", "program": "our DFT code", "energy_above_hull_meV_per_atom": 97, "magnetic_order": "ferromagnetic"}, "notes_on_the_results": {"notes": ["The remaining notes are on the crystal's structure and ground state.", "Another structure of this formula, one from Alexandria in space group P-3m1, lies 51 meV per atom below the crystal.", "DFT often gives a metal weak moments that the real one lacks, so this one's may not be real."]}, "run_times": {"this_property": ["Our DFT code, r²SCAN single point with Bader charges (3 atoms, 4,500 k-points, spin-polarised): 46 s on 4 vCPUs (Intel Xeon)."]}}